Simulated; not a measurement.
{"formula": "CaScAl", "space_group": "P6_3/mmc", "property": "relaxed structure and formation energy", "method": {"name": "r²SCAN", "program": "dft", "known_error": "On alloys and other crystals with few anions or none in our tests, it missed measured formation enthalpies by 0.05 eV per atom and volumes by 1.5% on average. Its competing phases and elements may have used any of our builds. Put on one zero, their energies agreed within 0.13 meV per atom in nine of ten, but about one magnetic run in fifty ended in another state."}, "notes": ["A learned potential took the relaxation's first steps, and DFT finished it. No distortion of lower symmetry was looked for, except any that an order of spins or orbitals brings, so the crystal may be unstable against one.", "The hull is built from a list of measured and predicted phases of these elements, in the same method. Most of those were relaxed by a learned potential and then loosely by DFT, which in a few left the potential's cell as it was.", "In our tests the cohesive energies of 22 transition metals missed by 0.4 eV per atom on average, and a compound carries its elements' errors in proportion.", "The states at the Fermi level are averaged over about 0.1 eV.", "The formation energy is relative to fcc Ca, hcp Sc (ferromagnetic in r²SCAN, unlike the real metal; the moments lower that metal by about 40 meV per Sc atom) and fcc Al.", "Our list of phases has no other structure of this formula, so none was compared."], "structure": {"cell": {"a": 5.089, "c": 6.678}, "sites": [["Ca", "2a", 0, 0, 0], ["Sc", "2c", "1/3", "2/3", 0.25], ["Al", "2d", "1/3", "2/3", 0.75]], "relaxed_in": "r²SCAN", "before_relaxation": {"source": "a calculated one from the Alexandria database", "space_group": "P6_3/mmc", "cell": {"a": 5.098, "c": 6.646}, "sites": [["Ca", "2a", 0, 0, 0], ["Sc", "2c", "1/3", "2/3", 0.25], ["Al", "2d", "1/3", "2/3", 0.75]]}}, "values": {"formation_energy_eV_per_atom": -0.197, "energy_above_hull_meV_per_atom": 122, "cohesive_energy_eV_per_atom": 3.43, "band_gap_eV": 0.0, "states_at_fermi_level_per_eV_per_atom": 0.22, "unenhanced_sommerfeld_coefficient_mJ_per_K2_per_mol_of_atoms": 0.52, "density_g_per_cm3": 2.48, "volume_Å3_per_atom": 24.97, "magnetic_order": "none", "dimensions_of_bonding": 3, "is_polar": false, "nearest_neighbours_Å": {"Sc–Al": 2.94, "Ca–Ca": 3.34}, "neighbours": {"Ca": "2 Ca at 3.34 Å, 6 Al at 3.38 Å and 6 Sc at 3.38 Å", "Sc": "5 Al (3 at 2.94 and 2 at 3.34 Å) and 6 Ca at 3.38 Å", "Al": "5 Sc (3 at 2.94 and 2 at 3.34 Å) and 6 Ca at 3.38 Å"}, "lowest_mixture_of_other_formulas": [{"formula": "ScAl", "space_group": "Pbam", "share_of_atoms": 0.667, "formation_energy_eV_per_atom": -0.479, "structure_is_from": "OQMD"}, {"formula": "Ca", "share_of_atoms": 0.333}], "energy_above_that_mixture_meV_per_atom": 122}, "notes_on_the_results": {"notes": ["No lower state came from starting with parallel spins.", "It has no gap, as the valence and conduction bands overlap, by at least 0.41 eV."]}, "run_times": {"relaxation_and_ground_state": ["The learned potential PET-MAD, first guess at the structure, which DFT may not use (6 atoms): 8 s on 4 vCPUs (AMD EPYC).", "r²SCAN single point, 5 runs (6 atoms): from 7 s (294 k-points, light settings) to 12 s (294 k-points, spin-polarised, light settings) on 4 vCPUs (Intel Xeon), summing to 53 s.", "r²SCAN relaxation (6 atoms, 384 k-points, 5 steps): 12 s on 4 vCPUs (Intel Xeon).", "r²SCAN single point with band energies, 3 runs (6 atoms, 384 k-points): from 9 s to 10 s (both of those: bands at 25 k-points) on 4 vCPUs (Intel Xeon), summing to 29 s.", "r²SCAN single point with band energies (6 atoms, 384 k-points, bands at 372 k-points): 10 s on 16 vCPUs (Intel Xeon).", "Together these used 9.5 vCPU-minutes."]}}